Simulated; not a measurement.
{"formula": "RbVCl3", "space_group": "P6_3/mmc", "property": "relaxed structure and formation energy", "method": {"name": "r²SCAN+U+rVV10 (U = 1 eV on V)", "program": "dft", "known_error": "On oxides and halides with a U in our tests, it missed measured formation enthalpies by 0.03 eV per atom and volumes by 2% on average. Its competing phases and elements may have used one too. Put on one zero, their energies agreed within 0.13 meV per atom in nine of ten, but about one magnetic run in fifty ended in another state."}, "notes": ["A learned potential took the relaxation's first steps, and DFT finished it. No distortion of lower symmetry was looked for, except any that an order of spins or orbitals brings, so the crystal may be unstable against one.", "The hull is built from a list of measured and predicted phases of these elements, in the same method. Most of those were relaxed by a learned potential and then loosely by DFT, which in a few left the potential's cell as it was.", "The energies of the metals with a U, and of O₂, F₂ and Cl₂, each have a shift that is fitted to measured formation enthalpies.", "The formation energy is relative to bcc Rb, V's fitted energy and Cl₂'s fitted energy.", "Its gap is called direct or indirect in the zone of the magnetic cell, which is twice as large as the crystal's primitive cell and folds its bands.", "In our tests on five chlorides and bromides, the gap in r²SCAN with a U was up to 1.5 eV too narrow.", "r²SCAN+U+rVV10 can choose the wrong magnetic order, or give one to a crystal that really has none."], "structure": {"cell": {"a": 6.988, "c": 5.953}, "sites": [["Rb", "2c", "1/3", "2/3", 0.25], ["V", "2a", 0, 0, 0], ["Cl", "6h", 0.8361, 0.6722, 0.25]], "relaxed_in": "r²SCAN+U+rVV10 (U = 1 eV on V)", "before_relaxation": {"source": "a measured one from the Crystallography Open Database", "space_group": "P6_3/mmc", "cell": {"a": 7.051, "c": 5.985}, "sites": [["Rb", "2c", "1/3", "2/3", 0.25], ["V", "2a", 0, 0, 0], ["Cl", "6h", 0.836, 0.672, 0.25]]}}, "values": {"formation_energy_eV_per_atom": -1.93, "energy_above_hull_meV_per_atom": 0, "band_gap_eV": 3.34, "gap_is_direct": true, "least_direct_gap_eV": 3.34, "density_g_per_cm3": 3.2, "volume_Å3_per_atom": 25.18, "magnetic_order": "antiferromagnetic", "kind_of_order_is_decided_in_this_method": true, "net_moment_μB_per_formula_unit": 0.0, "dimensions_of_bonding": 3, "is_polar": false, "nearest_neighbours_Å": {"V–Cl": 2.48, "Rb–Cl": 3.49}, "neighbours": {"Rb": "12 Cl (6 at 3.49 and 6 at 3.61 Å) [RbCl₁₂ anticuboctahedron]", "V": "6 Cl at 2.48 Å and 2 V at 2.98 Å [VCl₆ octahedron]", "Cl": "2 V at 2.48 Å (74° apart) and 4 Rb (2 at 3.49 and 2 at 3.61 Å)"}, "lowest_mixture_of_other_formulas": [{"formula": "Rb3V2Cl7", "space_group": "I4/mmm", "share_of_atoms": 0.8, "formation_energy_eV_per_atom": -1.961, "structure_is_by_analogy": true}, {"formula": "VCl2", "space_group": "P-3m1", "share_of_atoms": 0.2, "formation_energy_eV_per_atom": -1.623, "structure_is_from": "the Materials Project"}], "energy_above_that_mixture_meV_per_atom": -36}, "measured": ["Measured at an unlisted temperature: a = 7.051 Å and c = 5.985 Å (Hauser et al., Journal of Solid State Chemistry 56, 343, 1985; COD 1530068). The relaxed volume is 2.3% smaller. In the measured cell, the relaxed fractional coordinates put every atom within 0.01 Å of its measured place.", "The measured ordered moment of its V atoms is 2.31 μB, extrapolated to 0 K, by neutron scattering (quoted by Collins and Petrenko, arXiv:cond-mat/9706153, 1997). The order that was measured isn't listed here, so this moment says nothing for or against the calculated order.", "The measured Néel temperature is 19 ± 1 K, by neutron scattering (quoted by Collins and Petrenko, arXiv:cond-mat/9706153, 1997).", "An ordered moment that is measured by neutrons includes the orbital part, and in an antiferromagnet is lowered by zero-point fluctuations of the spins, while a calculated one is the spin within a sphere.", "Measured: volume 25.77 Å³/atom (diffraction)."], "notes_on_the_results": {"notes": ["Through its 6 Cl, V shares faces with 2 V. That count leaves out Rb.", "Another structure of this formula, one built by analogy in space group C2/m, is level with the crystal, and has nearly the same volume.", "Occupations of the d shells' natural orbitals, out of 1 for each spin, with U = 1 eV on V: V, majority 0.99 × 2, 0.96, 0.17 × 2 and minority 0.13 × 2, 0.07, 0.04 × 2."]}, "run_times": {"relaxation_and_ground_state": ["r²SCAN+U+rVV10 single point, 5 runs (spin-polarised): from 7 s (10 atoms, 4×4×4 k-mesh) to 19 s (10 atoms, 162 k-points) on 4 vCPUs (AMD EPYC), summing to 63 s.", "r²SCAN+U+rVV10 single point, 4 runs (20 atoms, spin-polarised): from 9 s (32 k-points, light settings) to 10 s (80 k-points) on 16 vCPUs (AMD EPYC), summing to 38 s.", "r²SCAN+U+rVV10 relaxation, 2 runs (spin-polarised, 5 steps): 7 s (10 atoms, 4×4×4 k-mesh) and 15 s (20 atoms, 16 k-points) on 16 vCPUs (AMD EPYC).", "r²SCAN+U+rVV10 single point (10 atoms, 4×4×4 k-mesh, light settings): 8 s on 4 vCPUs (AMD EPYC).", "r²SCAN+U+rVV10 single point with band energies, 3 runs (20 atoms, 80 k-points, spin-polarised): from 15 s (bands at 13 k-points) to 27 s (bands at 58 k-points) on 16 vCPUs (AMD EPYC), summing to 67 s.", "Together these used 39 vCPU-minutes."]}}